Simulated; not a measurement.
{"series": "A radical breaks one of a surface atom's bonds (the etchant: H; the surface: Ge(111), with one H on each top Ge atom; the site: 1; the bond: to *Ge (a back bond); the atom's bonds to the solid: 1; the atom that the radical attacks: the reacting one; the added atom: Si)", "what_changes": "the atom's end groups", "about": "These values are gathered from the members' own records, and the series may have further members that aren't given here. A pair of members is compared in the methods that have both. The methods disagree on it if two put it in opposite orders, each by more than any stated margin, and it's otherwise too close to tell if one is within that margin. Signs are counted likewise. A percentage is null where the mean size is within the margin. Agreement between methods doesn't show that they're right.", "quantities": [{"quantity": "the largest rise on the whole way from the reactants to the products, any desorption included, in eV"}, {"quantity": "the reaction energy, in eV", "methods_and_checks": ["Plane-wave PAW DFT on slabs in the DFT code, with no zero-point terms. A learned potential proposed the structures, r²SCAN+rVV10 converged them, and any other method is a single point on those. For five abstractions of H from silanes and germane by H or Br atoms in the gas, whose measured activation energies are 0.03 to 0.22 eV, r²SCAN+rVV10 and HSE06-D3(BJ) gave no barrier, and CCSD(T) on r²SCAN+rVV10's paths was 67% too low, so all missed our mark. The highest step of one atom's removal didn't predict the measured activation energies of eight whole etches of Si and SiO₂, and missed our mark. Three of those, all by halogens or their atoms, had a stage for which no path to a stable product was found, and the other five were off by 0.8 eV on average (about 80%). RPBE has no dispersion term, so can put a state that dispersion binds, as it does a large adsorbed molecule, far too high. The methods' agreement is therefore also counted without it. A value “on a cluster” is a hybrid's on the slab, corrected to the named method on a cluster that is cut from it, and so isn't independent of that hybrid's."], "members": [{"member": "(OH)₃", "note": "Its own record lists a doubt.", "r²SCAN+rVV10": -1.13, "CCSD(T) on a cluster": -1.05, "HSE06-D3(BJ)": -0.93, "rev-vdW-DF2": -1.3, "RPBE": -1.67, "ωB97M-V on a cluster": -1.09}, {"member": "Br₃", "note": "Its own record lists a doubt.", "r²SCAN+rVV10": -0.96, "HSE06-D3(BJ)": -0.56, "rev-vdW-DF2": -1.11, "RPBE": -1.81, "ωB97M-V on a cluster": -0.78}, {"member": "Cl₃", "note": "Its own record lists a doubt.", "r²SCAN+rVV10": -1.04, "CCSD(T) on a cluster": -0.87, "HSE06-D3(BJ)": -0.71, "rev-vdW-DF2": -1.18, "RPBE": -1.77, "ωB97M-V on a cluster": -0.9}, {"member": "H(OH)₂", "note": "Its own record lists a doubt.", "r²SCAN+rVV10": -1.11, "CCSD(T) on a cluster": -1.05, "HSE06-D3(BJ)": -0.92, "rev-vdW-DF2": -1.29, "RPBE": -1.62, "ωB97M-V on a cluster": -1.1}, {"member": "HCl₂", "note": "Its own record lists a doubt. One of its states has partly filled levels, and so no true spin state. It's to the lowest product found. The path's own is -1.04 eV in r²SCAN+rVV10. r²SCAN+rVV10 chose that product, and in rev-vdW-DF2 and RPBE the record's other one is lower.", "r²SCAN+rVV10": -1.09, "CCSD(T) on a cluster": -0.95, "HSE06-D3(BJ)": -0.81, "rev-vdW-DF2": -1.25, "RPBE": -1.69, "ωB97M-V on a cluster": -1.0}, {"member": "H₂(OH)", "note": "Its own record lists a doubt.", "r²SCAN+rVV10": -1.14, "CCSD(T) on a cluster": -1.07, "HSE06-D3(BJ)": -0.94, "rev-vdW-DF2": -1.3, "RPBE": -1.56, "ωB97M-V on a cluster": -1.11}, {"member": "H₂Cl", "note": "Its own record lists a doubt.", "r²SCAN+rVV10": -1.14, "CCSD(T) on a cluster": -1.02, "HSE06-D3(BJ)": -0.89, "rev-vdW-DF2": -1.29, "RPBE": -1.6, "ωB97M-V on a cluster": -1.07}, {"member": "H₃", "note": "Its own record lists a doubt.", "r²SCAN+rVV10": -1.19, "CCSD(T) on a cluster": -1.09, "HSE06-D3(BJ)": -0.97, "rev-vdW-DF2": -1.34, "RPBE": -1.53, "ωB97M-V on a cluster": -1.15}], "agreement": {"margin": 0.03, "all methods but CCSD(T) on a cluster and RPBE and ωB97M-V on a cluster": {"on_each_member's_sign": {"agree": 8, "disagree": 0}, "on_each_pair's_order": {"agree": 20, "disagree": 0, "too_close_to_tell": 8}}, "all methods": {"on_each_member's_sign": {"agree": 8, "disagree": 0}, "on_each_pair's_order": {"agree": 0, "disagree": 21, "too_close_to_tell": 7}}, "HSE06-D3(BJ) against r²SCAN+rVV10": {"on_each_member's_sign": {"agree": 8, "disagree": 0}, "on_each_pair's_order": {"agree": 20, "disagree": 0, "too_close_to_tell": 8}, "mean_difference": 0.259, "mean_absolute_difference_as_percent_of_the_mean_size": 23.5, "mean_absolute_difference_in_changes_between_members_as_percent_of_their_mean_size": 104.8}, "rev-vdW-DF2 against r²SCAN+rVV10": {"on_each_member's_sign": {"agree": 8, "disagree": 0}, "on_each_pair's_order": {"agree": 21, "disagree": 0, "too_close_to_tell": 7}, "mean_difference": -0.158, "mean_absolute_difference_as_percent_of_the_mean_size": 14.3, "mean_absolute_difference_in_changes_between_members_as_percent_of_their_mean_size": 18.4}, "RPBE against r²SCAN+rVV10": {"on_each_member's_sign": {"agree": 8, "disagree": 0}, "on_each_pair's_order": {"agree": 0, "disagree": 19, "too_close_to_tell": 9}, "mean_difference": -0.556, "mean_absolute_difference_as_percent_of_the_mean_size": 50.6, "mean_absolute_difference_in_changes_between_members_as_percent_of_their_mean_size": 244.3}, "ωB97M-V on a cluster against r²SCAN+rVV10": {"on_each_member's_sign": {"agree": 8, "disagree": 0}, "on_each_pair's_order": {"agree": 21, "disagree": 0, "too_close_to_tell": 7}, "mean_difference": 0.075, "mean_absolute_difference_as_percent_of_the_mean_size": 6.8, "mean_absolute_difference_in_changes_between_members_as_percent_of_their_mean_size": 84.2}, "CCSD(T) on a cluster against r²SCAN+rVV10": {"on_each_member's_sign": {"agree": 7, "disagree": 0}, "on_each_pair's_order": {"agree": 13, "disagree": 0, "too_close_to_tell": 8}, "mean_difference": 0.106, "mean_absolute_difference_as_percent_of_the_mean_size": 9.4, "mean_absolute_difference_in_changes_between_members_as_percent_of_their_mean_size": 87.9}}}, {"quantity": "the adsorption energy, in eV", "methods_and_checks": ["Plane-wave PAW DFT on slabs in the DFT code, with no zero-point terms. A learned potential proposed the structures, r²SCAN+rVV10 converged them, and any other method is a single point on those. For five abstractions of H from silanes and germane by H or Br atoms in the gas, whose measured activation energies are 0.03 to 0.22 eV, r²SCAN+rVV10 and HSE06-D3(BJ) gave no barrier, and CCSD(T) on r²SCAN+rVV10's paths was 67% too low, so all missed our mark. The highest step of one atom's removal didn't predict the measured activation energies of eight whole etches of Si and SiO₂, and missed our mark. Three of those, all by halogens or their atoms, had a stage for which no path to a stable product was found, and the other five were off by 0.8 eV on average (about 80%). RPBE has no dispersion term, so can put a state that dispersion binds, as it does a large adsorbed molecule, far too high. The methods' agreement is therefore also counted without it. A value “on a cluster” is a hybrid's on the slab, corrected to the named method on a cluster that is cut from it, and so isn't independent of that hybrid's."], "members": [{"member": "HCl₂", "note": "Its own record lists a doubt. One of its states has partly filled levels, and so no true spin state. ", "r²SCAN+rVV10": -0.04, "CCSD(T) on a cluster": 0.0, "HSE06-D3(BJ)": 0.0, "rev-vdW-DF2": -0.03, "RPBE": 0.06, "ωB97M-V on a cluster": 0.05}, {"member": "H₂(OH)", "note": "Its own record lists a doubt.", "r²SCAN+rVV10": -0.05, "CCSD(T) on a cluster": 0.03, "HSE06-D3(BJ)": 0.0, "rev-vdW-DF2": -0.04, "RPBE": 0.06, "ωB97M-V on a cluster": 0.07}, {"member": "H₂Cl", "note": "Its own record lists a doubt.", "r²SCAN+rVV10": -0.05, "CCSD(T) on a cluster": -0.01, "HSE06-D3(BJ)": -0.02, "rev-vdW-DF2": -0.04, "RPBE": 0.04, "ωB97M-V on a cluster": 0.03}], "agreement": {"margin": 0.03, "all methods but CCSD(T) on a cluster and RPBE and ωB97M-V on a cluster": {"on_each_member's_sign": {"agree": 0, "disagree": 0, "too_close_to_tell": 3}, "on_each_pair's_order": {"agree": 0, "disagree": 0, "too_close_to_tell": 3}}, "all methods": {"on_each_member's_sign": {"agree": 0, "disagree": 3}, "on_each_pair's_order": {"agree": 0, "disagree": 0, "too_close_to_tell": 3}}, "HSE06-D3(BJ) against r²SCAN+rVV10": {"on_each_member's_sign": {"agree": 0, "disagree": 0, "too_close_to_tell": 3}, "on_each_pair's_order": {"agree": 0, "disagree": 0, "too_close_to_tell": 3}, "mean_difference": 0.04, "mean_absolute_difference_as_percent_of_the_mean_size": 85.7, "mean_absolute_difference_in_changes_between_members_as_percent_of_their_mean_size": null}, "rev-vdW-DF2 against r²SCAN+rVV10": {"on_each_member's_sign": {"agree": 2, "disagree": 0, "too_close_to_tell": 1}, "on_each_pair's_order": {"agree": 0, "disagree": 0, "too_close_to_tell": 3}, "mean_difference": 0.01, "mean_absolute_difference_as_percent_of_the_mean_size": 21.4, "mean_absolute_difference_in_changes_between_members_as_percent_of_their_mean_size": null}, "CCSD(T) on a cluster against r²SCAN+rVV10": {"on_each_member's_sign": {"agree": 0, "disagree": 0, "too_close_to_tell": 3}, "on_each_pair's_order": {"agree": 0, "disagree": 0, "too_close_to_tell": 3}, "mean_difference": 0.0533, "mean_absolute_difference_as_percent_of_the_mean_size": 114.3, "mean_absolute_difference_in_changes_between_members_as_percent_of_their_mean_size": null}, "RPBE against r²SCAN+rVV10": {"on_each_member's_sign": {"agree": 0, "disagree": 3}, "on_each_pair's_order": {"agree": 0, "disagree": 0, "too_close_to_tell": 3}, "mean_difference": 0.1, "mean_absolute_difference_as_percent_of_the_mean_size": 214.3, "mean_absolute_difference_in_changes_between_members_as_percent_of_their_mean_size": null}, "ωB97M-V on a cluster against r²SCAN+rVV10": {"on_each_member's_sign": {"agree": 0, "disagree": 2, "too_close_to_tell": 1}, "on_each_pair's_order": {"agree": 0, "disagree": 0, "too_close_to_tell": 3}, "mean_difference": 0.0967, "mean_absolute_difference_as_percent_of_the_mean_size": 207.1, "mean_absolute_difference_in_changes_between_members_as_percent_of_their_mean_size": null}}}]}